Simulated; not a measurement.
{"formula": "CaZn2MnF8", "space_group": "I-4", "property": "infrared spectrum", "method": {"name": "r²SCAN+U (U = 1.7 eV on Mn), from the harmonic vibrations at Γ and the Born charges, with those charges from Berry phases, and with the electronic permittivity in HSE06", "program": "dft", "known_error": "In our tests of r²SCAN on 200 measured infrared and Raman lines of 41 crystals, half of the frequencies were within 1.6% and nine in ten within 7%, soft ones worst, but no intensity was compared with a measurement; none of those tests was on a magnet."}, "notes": ["In our tests HSE06's electronic permittivity was 5% below the measured one in MnO, and 7 to 25% below PBEsol+U's in four oxides.", "By symmetry, the optical modes are 6A, seen in Raman spectra alone; and 9B + 9E, seen in both Raman and infrared spectra.", "Only a few kinds of bond are examined in naming a mode's motion, so it may also stretch others.", "The lines are at their harmonic, transverse frequencies. Stability away from Γ wasn't calculated. Intensities are areas, averaged over directions and for a mole of the formula as it's written. A relative one has the largest as 100, and is null where symmetry forbids the line. Brackets give the direction of the field that is absorbed. Only the main shares of the kinetic energy are given.", "The remaining notes are on the crystal's structure and ground state.", "In our tests on five chlorides and bromides, the gap in r²SCAN with a U was up to 1.5 eV too narrow. We have tested no fluoride, whose gap may be several eV too narrow.", "r²SCAN+U can choose the wrong magnetic order, or give one to a crystal that really has none."], "caution": "Some of these results are doubtful; see the notes after them.", "values": {"infrared_active_lines": 18, "strongest_line_cm-1": 411, "its_intensity_km_per_mol": 844, "total_intensity_km_per_mol": 2863, "highest_polar_longitudinal_frequency_cm-1": 523, "lines": [{"frequency_cm-1": 50, "symmetry": "B (∥ c)", "relative_intensity": 7, "raman_active": true, "kinetic_energy": "F 54%, Zn 38%", "motion": "bends ZnF₄ groups"}, {"frequency_cm-1": 67, "symmetry": "E (⊥ c)", "relative_intensity": 43, "raman_active": true, "kinetic_energy": "F 82%, Zn 17%", "motion": "bends ZnF₄ groups"}, {"frequency_cm-1": 79, "symmetry": "B (∥ c)", "relative_intensity": 3, "raman_active": true, "kinetic_energy": "Zn 58%, F 35%"}, {"frequency_cm-1": 132, "symmetry": "E (⊥ c)", "relative_intensity": 0, "raman_active": true, "kinetic_energy": "Zn 63%, F 21%", "motion": "shifts ZnF₄ groups"}, {"frequency_cm-1": 134, "symmetry": "A", "relative_intensity": null, "raman_active": true, "kinetic_energy": "F 100%", "motion": "turns ZnF₄ groups"}, {"frequency_cm-1": 168, "symmetry": "A", "relative_intensity": null, "raman_active": true, "kinetic_energy": "F 100%", "motion": "bends ZnF₄ groups"}, {"frequency_cm-1": 179, "symmetry": "E (⊥ c)", "relative_intensity": 7, "raman_active": true, "kinetic_energy": "Mn 44%, F 40%"}, {"frequency_cm-1": 180, "symmetry": "B (∥ c)", "relative_intensity": 22, "raman_active": true, "kinetic_energy": "Mn 57%, F 33%"}, {"frequency_cm-1": 194, "symmetry": "A", "relative_intensity": null, "raman_active": true, "kinetic_energy": "F 100%"}, {"frequency_cm-1": 200, "symmetry": "B (∥ c)", "relative_intensity": 9, "raman_active": true, "kinetic_energy": "F 72%, Zn 16%", "motion": "bends ZnF₄ groups"}, {"frequency_cm-1": 217, "symmetry": "E (⊥ c)", "relative_intensity": 7, "raman_active": true, "kinetic_energy": "F 37%, Zn 24%, Ca 23%"}, {"frequency_cm-1": 230, "symmetry": "E (⊥ c)", "relative_intensity": 13, "raman_active": true, "kinetic_energy": "F 75%", "motion": "stretches Mn–F"}, {"frequency_cm-1": 247, "symmetry": "B (∥ c)", "relative_intensity": 3, "raman_active": true, "kinetic_energy": "F 38%, Ca 35%", "motion": "stretches Mn–F"}, {"frequency_cm-1": 277, "symmetry": "E (⊥ c)", "relative_intensity": 45, "raman_active": true, "kinetic_energy": "F 74%, Ca 22%"}, {"frequency_cm-1": 295, "symmetry": "B (∥ c)", "relative_intensity": 43, "raman_active": true, "kinetic_energy": "F 81%", "motion": "bends ZnF₄ groups"}, {"frequency_cm-1": 311, "symmetry": "E (⊥ c)", "relative_intensity": 15, "raman_active": true, "kinetic_energy": "F 68%, Ca 26%"}, {"frequency_cm-1": 325, "symmetry": "B (∥ c)", "relative_intensity": 16, "raman_active": true, "kinetic_energy": "F 68%, Ca 21%", "motion": "bends ZnF₄ groups"}, {"frequency_cm-1": 378, "symmetry": "A", "relative_intensity": null, "raman_active": true, "kinetic_energy": "F 100%", "motion": "bends ZnF₄ groups"}, {"frequency_cm-1": 405, "symmetry": "B (∥ c)", "relative_intensity": 6, "raman_active": true, "kinetic_energy": "F 92%", "motion": "stretches Zn–F antisymmetrically"}, {"frequency_cm-1": 411, "symmetry": "E (⊥ c)", "relative_intensity": 100, "raman_active": true, "kinetic_energy": "F 76%, Zn 23%", "motion": "stretches Zn–F antisymmetrically"}, {"frequency_cm-1": 439, "symmetry": "B (∥ c)", "relative_intensity": 0, "raman_active": true, "kinetic_energy": "F 88%", "motion": "stretches Zn–F antisymmetrically"}, {"frequency_cm-1": 466, "symmetry": "E (⊥ c)", "relative_intensity": 0, "raman_active": true, "kinetic_energy": "F 87%", "motion": "stretches Zn–F antisymmetrically"}, {"frequency_cm-1": 466, "symmetry": "A", "relative_intensity": null, "raman_active": true, "kinetic_energy": "F 100%", "motion": "stretches Zn–F symmetrically"}, {"frequency_cm-1": 484, "symmetry": "A", "relative_intensity": null, "raman_active": true, "kinetic_energy": "F 100%", "motion": "stretches Zn–F symmetrically"}]}, "structure": {"cell": {"a": 5.18, "c": 10.783}, "sites": [["Ca", "2a", 0, 0, 0], ["Zn", "2b", 0, 0, 0.5], ["Zn", "2c", 0, 0.5, 0.25], ["Mn", "2d", 0, 0.5, 0.75], ["F", "8g", 0.1806, 0.2619, 0.5928], ["F", "8g", 0.1931, 0.7624, 0.1627]], "relaxed_in": "r²SCAN+U (U = 1.7 eV on Mn)", "starting_structure": "a calculated one from the Alexandria database"}, "ground_state": {"method": "r²SCAN+U", "program": "dft", "energy_above_hull_meV_per_atom": 27, "magnetic_order": "ferromagnetic", "kind_of_order_is_decided_in_this_method": false}, "notes_on_the_results": {"notes": ["The Born charges, as means over directions and each element's atoms, are 2.40 for Ca, 2.18 for Zn, 2.45 for Mn and −1.15 for F. A line's dipole needn't follow from the mean Born charges, since their principal values run from −1.43 to −0.88 for F.", "The stiffness against its softest strain is too small, or too uncertain, to tell whether the structure is mechanically stable.", "The remaining notes are on the crystal's structure and ground state.", "The magnetic order is undecided, since the lowest states are too close to rank with confidence.", "The gap depends on the order: in r²SCAN+U and on the same k-points, another state, with opposed spins and no net moment, has a gap that is 0.17 eV wider."]}, "run_times": {"this_property": ["r²SCAN+U finite-difference Γ-point phonons with their ground state (12 atoms, 75 k-points, spin-polarised): 71 s on 16 vCPUs (AMD EPYC).", "r²SCAN+U single point with Berry-phase polarisation, 5 runs (12 atoms, 5×5×5 k-mesh, spin-polarised): 8 to 32 s each on 4 vCPUs (AMD EPYC), summing to 1.9 min.", "r²SCAN+U single point with Berry-phase polarisation, 16 runs (12 atoms, 5×5×5 k-mesh, spin-polarised): 9 to 15 s each on 16 vCPUs (AMD EPYC), summing to 3.0 min.", "HSE06 single point (12 atoms, 16 k-points, spin-polarised): 16 s on 16 vCPUs (AMD EPYC).", "HSE06 DFPT permittivity and Born charges with their ground state (12 atoms, 16 k-points, further k-points of its own for the field's response, spin-polarised): 78 s on 16 vCPUs (AMD EPYC).", "Together these used 1.7 vCPU-hours."]}}